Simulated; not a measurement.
{"formula": "ZnScInS4", "space_group": "Imma", "property": "surface energy and band edges", "of": {"face": "(1 1 0)", "terminations": ["half a plane of Zn, with ScInS4 at 1.32 Å beneath it as cut", "half a plane of Zn, with ScInS4 at 1.32 Å beneath it as cut"]}, "method": {"name": "r²SCAN on a slab, with HSE06 for the band edges that are marked so", "program": "dft", "known_error": "In our tests on ten faces, ionisation energies were on average 0.4 eV off in HSE06 and 0.8 in r²SCAN, and up to 1.1 and 1.7 too low (MgO), and seven faces' affinities 0.3 and 0.4 eV off on average, and up to 0.9 and 1.2; the surface energy is untested."}, "notes": ["The band edges are the crystal's own, and leave out the face's states in the gap, which either side may hold.", "The cut leaves half of one plane on each side, and a face that ends in a whole plane can have very different values.", "The slab's two sides end in the same planes, but their atoms may lie differently, so its energy and stress are their means, and any pair of numbers has one for each.", "The slab is bare and stoichiometric. A learned potential (PET-OMat) chose its cut and starting positions, from which r²SCAN relaxed it, with its middle held. A reconstruction may have been missed.", "The remaining notes are on the crystal's structure and ground state.", "The gap in r²SCAN is typically 20 to 30% too narrow, by our tests."], "caution": "Some of these results are doubtful; see the notes after them.", "values": {"mean_surface_energy_J_per_m2": 0.56, "ionisation_energy_eV": [6.39, 6.41], "electron_affinity_eV": [4.72, 4.74], "ionisation_energy_hse06_eV": [6.76, 6.79], "electron_affinity_hse06_eV": [4.38, 4.4], "filled_surface_states_above_valence_top_eV": 0.56, "mean_tensile_surface_stress_averaged_over_directions_N_per_m": 0.3, "outer_atoms_move_out_from_slab_middle_A": [{"Zn": -1.57}, {"Zn": -1.61}]}, "structure": {"cell": {"a": 7.419, "b": 7.496, "c": 10.636}, "sites": [["Zn", "4e", 0, 0.25, 0.6273], ["Sc", "4c", 0.25, 0.25, 0.25], ["In", "4a", 0, 0, 0], ["S", "8h", 0, 0.0109, 0.2492], ["S", "8i", 0.2438, 0.25, 0.0062]], "relaxed_in": "r²SCAN", "starting_structure": "a calculated one from the Alexandria database", "slab": {"atoms": 84, "thickness_A": 15.8, "surface_cell": {"a": 7.49, "b": 14.98, "gamma": 89.5}}}, "ground_state": {"method": "r²SCAN", "program": "dft", "energy_above_hull_meV_per_atom": 20, "magnetic_order": "none"}, "notes_on_the_results": {"notes": ["Relaxing forms new Zn–S bonds of 2.53 Å in place of severed ones.", "It moves Zn atoms by up to 1.7 Å, so the values are of a face that has rearranged, and may no longer end as it was cut.", "The surface stress isn't converged with thickness: a thinner slab gives 0.5 N/m.", "The cut breaks 3.6 In–S (2.61 Å), 3.6 Sc–S (2.58 Å) and 3.6 Zn–S (2.36 to 2.37 Å) bonds per nm², for the two new faces together."]}, "run_times": {"this_property": ["The learned potential PET-OMat, first guess at the structure, which DFT may not use (14 atoms): 8 s on 4 vCPUs (Intel Xeon).", "The learned potential PET-OMat, screening and relaxations of candidate slabs, 4 runs (at most 128 atoms): from 50 s (1 face) to 3.9 min (12 faces) on 16 vCPUs, summing to 7.3 min.", "r²SCAN single point, 18 runs: from 11 s (56 atoms, 2 k-points, cell with vacuum) to 5.5 min (84 atoms, 32 k-points, cell with vacuum) on 16 vCPUs (AMD EPYC), summing to 23 min.", "r²SCAN single point, 4 runs: from 11 s (14 atoms, 36 k-points) to 34 s (56 atoms, 2 k-points, cell with vacuum) on 4 vCPUs (AMD EPYC), summing to 1.7 min.", "r²SCAN relaxation in a fixed cell, 6 runs (6 k-points, cell with vacuum): from 45 s (56 atoms, 7 steps) to 2.3 min (84 atoms, 8 steps) on 16 vCPUs (AMD EPYC), summing to 7.5 min.", "r²SCAN single point with band energies, 3 runs (84 atoms, cell with vacuum): from 1.8 min (12 k-points, bands at 17 k-points) to 2.2 min (6 k-points, bands at 17 k-points) on 16 vCPUs (AMD EPYC), summing to 6.0 min.", "r²SCAN single point with band energies (14 atoms, 3×3×3 k-mesh, bands at 1 k-point): 9 s on 4 vCPUs (AMD EPYC).", "HSE06 single point with band energies (14 atoms, 3×3×3 k-mesh, bands at 1 k-point): 13 s on 16 vCPUs (AMD EPYC).", "HSE06 single point, 3 runs (56 atoms, cell with vacuum): from 66 s (2 k-points) to 3.2 min (6 k-points) on 16 vCPUs (AMD EPYC), summing to 5.5 min.", "Together these used 13 vCPU-hours.", "These runs were for 4 cuts of its faces together."]}}